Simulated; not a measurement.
{"formula": "Cu6SnWS8", "space_group": "F-43m", "property": "point defect", "of": {"defect": "W on Sn's site"}, "method": {"name": "r²SCAN supercell at one k-point, searched from several starting structures in PBEsol, corrected for its size, and set against HSE06's band edges", "program": "VASP 6.6.1, with our DFT code for the band edges and the permittivity, and pydefect 0.10.1 for the correction", "known_error": "This sort of defect wasn't checked systematically, but donors' levels deeper than 0.1 eV were 0.4 eV from measured ones on average, and anion vacancies' 0.6 eV; formation energies were 0.5 eV off for Schottky and Frenkel pairs, nearly all in halides, and a like calculation of neutral oxygen vacancies was 0.8 eV off."}, "notes": ["Charges from +2 to 0 were calculated, in a supercell of 64 atoms whose images lie 10.8 Å apart. There, at one mean-value k-point, away from Γ, VASP relaxed eight defect structures with PBEsol, and then, with r²SCAN, the best at each charge that the defect held. A relaxation stops, often at its first step in the second functional, once it is predicted to gain under 4 meV more in the first or 8 meV in the second, and that gain is counted. One that runs out of steps may have up to 50 meV left. The size correction (after Kumagai and Oba) uses a static permittivity of 8.4.", "The remaining notes are on the crystal's structure and ground state.", "r²SCAN puts Cu's and Ag's filled d levels too high, so such a compound's gap is typically 0.6 to 1.1 eV too narrow, and can close."], "caution": "Some of these results are doubtful; see the notes after them.", "values": {"host_band_gap_eV": 1.6, "stable_charges": [2, 1, 0], "further_charges_may_be_stable": true, "transition_levels": [{"charges": "+2/+1", "above_valence_band_eV": 0.6, "below_conduction_band_eV": 1.0}, {"charges": "+1/0", "above_valence_band_eV": 0.98, "below_conduction_band_eV": 0.62}], "formation_energy_with_fermi_level_at_valence_band_top_eV": {"+2": -0.32, "+1": 0.28, "0": 1.27}, "formation_energy_with_fermi_level_in_mid_gap_eV": 1.09, "growth_for_these_energies": {"favours_the_defect": "most", "chemical_potentials_from_elements_at_0_K_eV": {"W": -1.98, "Sn": -1.72}, "in_equilibrium_with": ["solid Cu₃S₂ (structure by analogy)", "solid WS₂ from the Materials Project"]}, "opposite_growth": {"chemical_potentials_from_elements_at_0_K_eV": {"W": -1.06, "Sn": -0.17}, "in_equilibrium_with": ["solid Cu₃SnS₄ from Alexandria"], "adds_to_formation_energy_eV": 0.64}, "unpaired_electrons": {"+2": 0, "+1": 1, "0": 2}, "capture_of_a_carrier": {"charge_before": 0, "captures": "hole", "zero_phonon_line_eV": 0.99, "relaxation_energy_eV": 0.08, "mean_phonon_energy_meV": null, "huang_rhys_factor": null, "classical_barrier_to_nonradiative_capture_eV": null, "emission_peak_if_radiative_eV": 0.91, "emission_width_at_300_K_eV": 0.15}}, "structure": {"cell": {"a": 10.808}, "sites": [["Cu", "24f", 0.2515, 0, 0], ["Sn", "4c", 0.25, 0.25, 0.25], ["W", "4a", 0, 0, 0], ["S", "16e", 0.3803, 0.3803, 0.3803], ["S", "16e", 0.8795, 0.8795, 0.8795]], "relaxed_in": "r²SCAN", "starting_structure": "a calculated one from the Materials Cloud three-dimensional crystals database, as copied in the data set Massive Atomic Diversity"}, "ground_state": {"method": "r²SCAN", "program": "our DFT code", "energy_above_hull_meV_per_atom": 0, "magnetic_order": "none"}, "notes_on_the_results": {"notes": ["Aligned by the mean electrostatic potential, HSE06's valence-band top lies 0.66 eV below r²SCAN's, and its conduction-band bottom 0.14 eV above r²SCAN's, whose gap is 0.80 eV with the supercell's settings. These values leave out spin–orbit coupling, which narrows the ground state's gap by 0.03 eV. Unless it is said below, a deep level stays put while those edges move, so its depth changes by that edge's shift.", "At a charge of +2, it has 4 S at 2.25 Å, where Sn had 4 S at 2.44 Å. At a charge of +1, with one unpaired electron and 81% of the atoms' spin on one W, it has 4 S at 2.28 Å, where Sn had 4 S at 2.44 Å. At a charge of 0, with two unpaired electrons and 80% of the atoms' spin on one W, it has 4 S at 2.30 Å, where Sn had 4 S at 2.44 Å.", "At a charge of 0 the defect can capture a hole from the valence-band top, which frees 0.99 eV. The atoms then move, by 0.8 amu^½ Å in mass-weighted distance, and give 0.08 eV to phonons, so the emission peaks at 0.91 eV. Of that relaxation, 0.03 eV is the correction for the cell's size, mostly for the ions' polarisation beyond it. The motion and its forces are only those within the cell. They relax too little within the cell for the phonons' energy to be told from noise, but by a classical estimate the band is 0.15 eV wide at half its height at 300 K. As it came, that energy is 40 meV, for a Huang–Rhys factor of 1.9, which is only for information. The two states' parabolas cross 2.7 eV up, which is the classical barrier to capture without light. Any error in HSE06's gap passes into these energies. With so little relaxation the barrier can't be told from noise either. In our tests in GaN, this method's emission peaks were 0.15 to 0.9 eV too low.", "Where W has a partly filled d or f shell, its levels are less sure, since r²SCAN misplaces such a shell. No run was made at a negative charge, since the search stops where PBEsol shows no level of the defect's own for more electrons, so such a state isn't ruled out.", "With the Fermi level less than 0.16 eV above the valence-band top its energy is below zero, so it would form until it had pushed the Fermi level back.", "The level (+2/+1) lies inside r²SCAN's own valence band, and would leave the gap if it moved with that edge to HSE06's. Each charge's spin was chosen in PBEsol, at a k-point that splits degenerate levels, so a higher one may be the true one. Only the nearest neighbours are listed, so longer bonds may be left out.", "The remaining notes are on the crystal's structure and ground state.", "Learned potentials relaxed some other structures of this formula and put them higher, and DFT didn't calculate them, so one may still be lower."]}, "run_times": {"this_property": ["Our DFT code, r²SCAN single point (16 atoms, 3×3×3 k-mesh): 11 s on 4 vCPUs (AMD EPYC).", "Our DFT code, HSE06 single point (16 atoms, 4×4×4 k-mesh): 38 s on 16 vCPUs (AMD EPYC).", "Our DFT code, r²SCAN single point with band energies (16 atoms, 4×4×4 k-mesh, bands at 4 k-points): 13 s on 4 vCPUs (AMD EPYC).", "Our DFT code, r²SCAN DFPT Γ-point phonons, permittivity and Born charges with their ground state (16 atoms, 5×5×5 k-mesh, further k-points of its own for the field's response): 98 s on 16 vCPUs (AMD EPYC).", "pydefect, finite-size charge corrections, 7 runs: 2 to 3 s each on 4 vCPUs (AMD EPYC), summing to 15 s.", "Its runs, timed or not, include those on the perfect crystal, and any on an element, but not those behind its hull of competing phases."]}}